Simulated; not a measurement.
{"formula": "C14H8ClCrHgNO3", "space_group": "P2_1", "property": "refractive index and optical absorption", "method": {"name": "r²SCAN+rVV10 by independent particles, moved to HSE06's gap, without excitons, local fields, phonons or spin–orbit coupling", "program": "dft", "known_error": "In our tests on three crystals of molecules or rare-gas atoms the refractive index was 6 to 9% too high, partly because their relaxed cells are denser than the measured ones."}, "notes": ["If p, d or f levels of Hg form a band edge, spin–orbit coupling mixes them, which can brighten a weak or forbidden transition, though not one that parity forbids, and can shrink the spread between polarisations.", "The onsets rest on HSE06's gap, which is too narrow in such crystals, and leave out excitons, which lower a real edge and so take back much of that error, or reverse it. In our two tests, that gap lay 0.3 and 0.4 eV above the measured edge of absorption.", "The remaining notes are on the crystal's structure and ground state.", "In a crystal of molecules, the gap in r²SCAN+rVV10 was typically 35 to 45% narrower than by G₀W₀ in our tests."], "values": {"refractive_index_at_long_wavelengths": 1.96, "electronic_permittivity": 3.83, "refractive_index_at_589_nm": 2.04, "refractive_index_at_589_nm_by_polarisation": {"at 27° from c": 2.01, "along b": 2.03, "at 18° from a": 2.07}, "birefringence_at_long_wavelengths": 0.076, "birefringence_at_589_nm": 0.064, "abbe_number": 14, "onset_of_direct_absorption_at_1_per_μm_eV": 3.32, "onset_above_band_gap_eV": 0.04, "onset_of_direct_absorption_at_10_per_μm_eV": 3.37, "direct_absorption_at_589_nm_per_μm": 0, "efficiency_of_an_ideal_solar_cell_0.5_μm_thick_by_direct_absorption_percent": 1.9}, "structure": {"cell": {"a": 7.392, "b": 7.179, "c": 12.939, "beta": 98.91}, "sites": [["N", "2a", 0.0373, -0.0061, 0.2668], ["H", "2a", 0.0941, 0.3375, 0.0184], ["H", "2a", 0.2068, 0.3856, 0.7038], ["H", "2a", 0.2019, 0.9881, 0.0386], ["H", "2a", 0.2174, 0.892, 0.6608], ["H", "2a", 0.307, 0.2828, 0.8886], ["H", "2a", 0.2842, 0.7799, 0.8454], ["H", "2a", 0.4337, 0.1094, 0.0927], ["H", "2a", 0.4428, 0.8321, 0.5406], ["Cr", "2a", 0.3885, 0.4265, 0.2388], ["Hg", "2a", 0.1658, 0.1491, 0.4406], ["C", "2a", 0.0575, 0.3805, 0.9376], ["C", "2a", 0.1211, 0.4077, 0.7638], ["C", "2a", 0.1094, 0.9668, 0.0946], ["C", "2a", 0.1417, 0.4623, 0.2154], ["C", "2a", 0.1529, 0.0243, 0.1987], ["C", "2a", 0.1759, 0.35, 0.8661], ["C", "2a", 0.327, 0.1218, 0.2398], ["C", "2a", 0.341, 0.8138, 0.6879], ["C", "2a", 0.3644, 0.1861, 0.346], ["C", "2a", 0.3785, 0.7515, 0.7914], ["C", "2a", 0.3993, 0.5592, 0.121], ["C", "2a", 0.4324, 0.6409, 0.3137], ["C", "2a", 0.4581, 0.1539, 0.1733], ["C", "2a", 0.4706, 0.7798, 0.6199], ["O", "2a", 0.0163, 0.9734, 0.8043], ["O", "2a", 0.4039, 0.648, 0.046], ["O", "2a", 0.4697, 0.7745, 0.3628], ["Cl", "2a", 0.0583, 0.6073, 0.4531]], "relaxed_in": "r²SCAN+rVV10", "starting_structure": "a measured one from the Crystallography Open Database"}, "ground_state": {"method": "r²SCAN+rVV10", "program": "dft", "energy_above_hull_meV_per_atom": 365, "magnetic_order": "none"}, "notes_on_the_results": {"notes": ["Every transition is moved up by 0.79 eV, which makes the least direct gap 3.32 eV, as in HSE06. The band gap in HSE06 is 3.29 eV, and without phonons nothing is absorbed between the two.", "The transition across r²SCAN+rVV10's least direct gap, at Γ, is weak: its Kane energy 2|p|²/m is 0.28 eV, as a mean over polarisations. That is summed over the 2 transitions within about 0.03 eV of the lowest. The first transition at that point whose mean Kane energy is 1 eV or more lies 1.44 eV higher. But absorption is strong just above that gap, so the transition across the least direct gap doesn't describe the edge.", "Some polarisation reaches 1 per μm at 3.32 eV, and at 3.46 eV all of them do, a spread of 0.13 eV. The first polarisation lies along b and the last at 19° from c, 90° apart.", "Up to 10 eV, the mean ε₂, smoothed by 0.1 eV, has 6 peaks, of which the lowest in energy and the most prominent are 1.9 at 3.5 eV, 5.1 at 5.0 eV, 5.7 at 6.0 eV and 3.5 at 7.3 eV.", "The remaining notes are on the crystal's structure and ground state.", "Its volume ends 6% smaller than in the measured structure from which it began. The calculation leaves out thermal and zero-point expansion."]}, "run_times": {"this_property": ["HSE06 single point with band energies (58 atoms, 18 k-points, bands at 7 k-points): 83 s on 32 vCPUs (Intel Xeon).", "r²SCAN+rVV10 single point with independent-particle optics (58 atoms, 24 k-points, 292 bands, k·p interpolation between the k-points): 86 s on 16 vCPUs (Intel Xeon).", "r²SCAN+rVV10 single point with independent-particle optics (58 atoms, 24 k-points, 1 k-point for the optics, 95 empty bands): 87 s on 16 vCPUs (Intel Xeon).", "Together these used 90 vCPU-minutes."]}}